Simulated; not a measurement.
{"formula": "Y4NiMn3O12", "space_group": "P-1", "property": "Bader charges", "method": {"name": "r²SCAN+U (U = 2.4 eV on Ni and 1.7 eV on Mn), with Bader's analysis of the density", "program": "our DFT code", "known_error": "In our tests on over 100 crystals, our DFT code's and VASP's mean charges of an element differed by 0.01 e in the median, and by about 0.3 e at most, in perchlorates, where our DFT code's match a calculation with all the electrons."}, "notes": ["Sites are numbered by element in the order of the structure's list, and are given only where an element's atoms differ by 0.05 e or more.", "A Bader charge is not an oxidation state: in a salt it's usually smaller, and in an alloy it also counts how the atoms share the space.", "Our own script averages the atoms' charges, and gives any maximum of the density on a bond between two like atoms of a non-metal or metalloid to those atoms.", "The remaining notes are on the crystal's structure and ground state.", "In our tests on oxides, the gap in r²SCAN with a U missed measured ones by 0.5 eV on average, and was about as often too wide as too narrow.", "r²SCAN+U can choose the wrong magnetic order, or give one to a crystal that really has none."], "structure": {"cell": {"a": 5.24, "b": 5.618, "c": 7.535, "alpha": 89.95, "beta": 90.64, "gamma": 90.61}, "sites": [["Y", "2i", 0.0197, 0.4227, 0.2454], ["Y", "2i", 0.4815, 0.9285, 0.2486], ["Ni", "1a", 0, 0, 0], ["Mn", "1b", 0, 0, 0.5], ["Mn", "1e", 0.5, 0.5, 0], ["Mn", "1h", 0.5, 0.5, 0.5], ["O", "2i", 0.1069, 0.966, 0.7441], ["O", "2i", 0.2038, 0.6857, 0.0519], ["O", "2i", 0.2059, 0.6799, 0.4424], ["O", "2i", 0.3037, 0.1874, 0.4464], ["O", "2i", 0.3188, 0.2084, 0.0573], ["O", "2i", 0.3882, 0.4617, 0.7591]], "relaxed_in": "r²SCAN+U (U = 2.4 eV on Ni and 1.7 eV on Mn)", "starting_structure": "a calculated one from the Materials Project"}, "values": {"mean_charges_e": {"Y": 2.24, "Ni": 1.32, "Mn": 1.86, "O": -1.32}, "charges_of_unlike_sites_e": {"Mn1": 1.81, "Mn2": 1.96, "Mn3": 1.81}, "mean_basin_volumes_Å3": {"Y": 12.0, "Ni": 8.5, "Mn": 7.2, "O": 12.0}}, "ground_state": {"method": "r²SCAN+U", "program": "our DFT code", "energy_above_hull_meV_per_atom": 8, "magnetic_order": "ferromagnetic"}, "run_times": {"this_property": ["Our DFT code, r²SCAN+U single point with Bader charges (20 atoms, 192 k-points, spin-polarised): 60 s on 16 vCPUs (AMD EPYC)."]}}